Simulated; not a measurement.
{"formula": "C7H14MnO12", "space_group": "P-1", "property": "relaxed structure and formation energy", "method": {"name": "r²SCAN+U+rVV10 (U = 1.7 eV on Mn)", "program": "dft", "known_error": "On molecular and organic crystals with hydrogen in our tests, none with a Hubbard U, it put 14 formation energies 0.1 eV per atom below their measured enthalpies, and made volumes 5% too small, on average. Its competing phases and elements may have used any of our builds. Put on one zero, their energies agreed within 0.13 meV per atom in nine of ten, but about one magnetic run in fifty ended in another state."}, "notes": ["The hull is built from a list of measured and predicted phases of these elements, in the same method. Most of those were relaxed by a learned potential and then loosely by DFT, which in a few left the potential's cell as it was.", "The energies of the metals with a U, and of O₂, F₂ and Cl₂, each have a shift that is fitted to measured formation enthalpies.", "The formation energy leaves out zero-point energy, which matters with so much hydrogen.", "An organic compound can lie far above the hull and still keep, since its bonds change only over high barriers.", "The groups are judged by their atoms' distances, and leave out bonds to metals.", "A label such as H1 counts that element's sites, in the structure's order.", "The formation energy is relative to Mn's fitted energy, H₂ molecules, graphite and O₂'s fitted energy.", "Our list of phases has no other structure of this formula, so none was compared.", "In our tests on oxides of divalent Mn or Ni, the gap in r²SCAN with a U was mostly too narrow, by up to 1.8 eV.", "r²SCAN+U+rVV10 can choose the wrong magnetic order, or give one to a crystal that really has none."], "values": {"formation_energy_eV_per_atom": -0.956, "energy_above_hull_meV_per_atom": 110, "band_gap_eV": 2.01, "gap_is_direct": true, "least_direct_gap_eV": 2.01, "density_g_per_cm3": 1.91, "volume_Å3_per_atom": 8.85, "magnetic_order": "antiferromagnetic", "kind_of_order_is_decided_in_this_method": true, "net_moment_μB_per_formula_unit": 0.0, "covalent_groups_of_non_metals_per_formula_unit": {"C7H2O6": 1, "H2O": 6}, "dimensions_of_bonding": 0, "is_polar": false, "nearest_neighbours_Å": {"H–O": 0.97, "H–C": 1.08, "C–O": 1.25, "Mn–O": 2.11}, "neighbours": {"Mn": "6 O at 2.11 to 2.20 Å [MnO₆ octahedron, angles 82 to 102°]", "H1 and H6": "1 C at 1.08 Å", "H2, H3, H5, H7, H10, H11 and H13": "1 O at 0.98 to 1.00 Å, facing 1 O at 1.63 to 1.75 Å (O–H···O 156 to 173°)", "H4, H8, H9, H12 and H14": "1 O at 0.97 to 0.98 Å, facing 1 O at 1.78 to 1.94 Å (O–H···O 158 to 172°)", "C1 and C7": "2 O at 1.25 to 1.26 Å (127° apart) and 1 C at 1.50 to 1.51 Å", "C2 and C5": "1 H at 1.08 Å and 2 C at 1.35 to 1.44 Å (C–C–C 120°)", "C3, C4 and C6": "1 O at 1.25 to 1.35 Å and 2 C at 1.35 to 1.51 Å", "O1 and O4": "1 C at 1.25 to 1.26 Å and 1 Mn at 2.11 to 2.17 Å (C–O–Mn 127 to 151°)", "O2, O7, O8 and O10": "2 H at 0.98 to 1.00 Å (104 to 107° apart) and 1 Mn at 2.13 to 2.20 Å", "O3, O11 and O12": "1 C at 1.25 Å", "O5 and O9": "2 H at 0.97 to 0.98 Å (103° apart)", "O6": "2 C at 1.35 Å (119° apart)"}, "lowest_mixture_of_other_formulas": [{"formula": "H2O", "space_group": "R-3", "share_of_atoms": 0.618, "formation_energy_eV_per_atom": -1.085, "structure_is_from": "the Materials Project"}, {"formula": "MnCO3", "space_group": "R-3c", "share_of_atoms": 0.147, "formation_energy_eV_per_atom": -1.842, "structure_is_from": "the Materials Project"}, {"formula": "C", "share_of_atoms": 0.147}, {"formula": "CO2", "space_group": "Pa-3", "share_of_atoms": 0.088, "formation_energy_eV_per_atom": -1.419, "structure_is_from": "the Materials Project"}], "energy_above_that_mixture_meV_per_atom": 110}, "structure": {"cell": {"a": 7.249, "b": 9.976, "c": 10.147, "alpha": 61.63, "beta": 76.85, "gamma": 69.09}, "sites": [["Mn", "2i", 0.1811, 0.2403, 0.132], ["H", "2i", -0.0082, 0.8358, 0.2084], ["H", "2i", 0.0234, 0.9619, 0.6694], ["H", "2i", 0.0694, 0.8337, 0.6113], ["H", "2i", 0.1389, 0.8601, 0.9667], ["H", "2i", 0.2657, 0.9935, 0.0465], ["H", "2i", 0.2821, 0.5494, 0.6273], ["H", "2i", 0.2668, 0.7057, 0.7947], ["H", "2i", 0.3606, 0.8388, 0.9483], ["H", "2i", 0.3582, 0.1681, 0.3947], ["H", "2i", 0.4021, 0.9235, 0.18], ["H", "2i", 0.4091, 0.4375, 0.9133], ["H", "2i", 0.4058, 0.3077, 0.8679], ["H", "2i", 0.4728, 0.0369, 0.3389], ["H", "2i", 0.4854, 0.6893, 0.7932], ["C", "2i", 0.06, 0.58, 0.1485], ["C", "2i", 0.078, 0.7248, 0.2901], ["C", "2i", 0.1279, 0.7187, 0.4222], ["C", "2i", 0.126, 0.5897, 0.2731], ["C", "2i", 0.2368, 0.5644, 0.5254], ["C", "2i", 0.2778, 0.4358, 0.4987], ["C", "2i", 0.3808, 0.267, 0.6039], ["O", "2i", 0.0037, 0.7102, 0.0362], ["O", "2i", 0.0542, 0.8462, 0.705], ["O", "2i", 0.0759, 0.839, 0.4471], ["O", "2i", 0.0579, 0.4465, 0.1704], ["O", "2i", 0.2336, 0.9213, 0.9313], ["O", "2i", 0.2233, 0.4465, 0.3749], ["O", "2i", 0.299, 0.0178, 0.1202], ["O", "2i", 0.388, 0.1486, 0.3048], ["O", "2i", 0.3933, 0.6262, 0.8304], ["O", "2i", 0.4064, 0.3255, 0.9547], ["O", "2i", 0.4006, 0.16, 0.566], ["O", "2i", 0.4361, 0.2507, 0.7205]], "relaxed_in": "r²SCAN+U+rVV10 (U = 1.7 eV on Mn)", "before_relaxation": {"source": "a measured one from the Crystallography Open Database", "space_group": "P-1", "cell": {"a": 7.434, "b": 10.118, "c": 10.229, "alpha": 61.94, "beta": 78.22, "gamma": 69.06}, "sites": [["Mn", "2i", 0.1814, 0.2392, 0.1308], ["H", "2i", 0.0055, 0.8167, 0.2181], ["H", "2i", 0.0191, 0.9417, 0.6794], ["H", "2i", 0.0532, 0.8347, 0.6195], ["H", "2i", 0.1492, 0.8637, 0.9584], ["H", "2i", 0.2641, 0.9937, 0.0571], ["H", "2i", 0.2755, 0.5497, 0.6152], ["H", "2i", 0.2788, 0.6884, 0.7964], ["H", "2i", 0.3435, 0.8467, 0.9419], ["H", "2i", 0.3533, 0.1717, 0.376], ["H", "2i", 0.3768, 0.9294, 0.1772], ["H", "2i", 0.3907, 0.4169, 0.9148], ["H", "2i", 0.4062, 0.3078, 0.8835], ["H", "2i", 0.4578, 0.0411, 0.3409], ["H", "2i", 0.4776, 0.6816, 0.7882], ["C", "2i", 0.0665, 0.5768, 0.1477], ["C", "2i", 0.0743, 0.7197, 0.2926], ["C", "2i", 0.1237, 0.7147, 0.4248], ["C", "2i", 0.1253, 0.5879, 0.275], ["C", "2i", 0.2341, 0.5617, 0.5273], ["C", "2i", 0.2787, 0.4361, 0.4995], ["C", "2i", 0.3887, 0.2688, 0.6021], ["O", "2i", 0.006, 0.7058, 0.0376], ["O", "2i", 0.0433, 0.8467, 0.7066], ["O", "2i", 0.0717, 0.8331, 0.4488], ["O", "2i", 0.076, 0.4448, 0.1659], ["O", "2i", 0.2218, 0.9261, 0.9284], ["O", "2i", 0.2256, 0.4448, 0.3758], ["O", "2i", 0.2957, 0.0181, 0.121], ["O", "2i", 0.3877, 0.1445, 0.304], ["O", "2i", 0.3912, 0.6239, 0.8264], ["O", "2i", 0.3959, 0.3229, 0.9577], ["O", "2i", 0.4128, 0.1651, 0.5615], ["O", "2i", 0.4432, 0.2525, 0.718]]}}, "measured": ["Measured at 120 K: a = 7.434 Å, b = 10.118 Å, c = 10.229 Å, α = 61.94°, β = 78.22° and γ = 69.06° (Yasodha et al., Acta Crystallographica C, 2007; COD 2015956). The relaxed volume is 5.0% smaller. In the measured cell, the relaxed fractional coordinates put every atom but H within 0.14 Å of its measured place, and every H within 0.29 Å. A measured place of H is often rough, above all where it was found with X-rays, which hardly see H and put it too near the atom that it is bonded to."], "notes_on_the_results": {"notes": ["DFT reaches this structure both by itself and after a learned potential has taken the relaxation's first steps. No distortion of lower symmetry was looked for, except any that an order of spins or orbitals brings, so the crystal may be unstable against one.", "Its volume ends 5% smaller than in the measured structure from which it began. The calculation leaves out thermal and zero-point expansion.", "The strongest bonds, judged by their lengths, form separate Mn₂H₂₀C₁₄O₂₀ and H₂O groups, and the shortest contact between those is H–O at 1.63 Å. Between atoms other than H it is O–O at 2.62 Å.", "Occupations of the d shells' natural orbitals, out of 1 for each spin, with U = 1.7 eV on Mn: Mn, majority 1.00 × 3, 0.99, 0.98 and minority 0.08 × 2, 0.02 × 3.", "The band gap is direct, at the zone-boundary point k = (0, 0, 0.5). The valence bands are as high at a point near k = (0.15, −0.11, 0.12), to within 0.01 eV. Here k is in the reciprocal axes of the conventional cell."]}, "run_times": {"relaxation_and_ground_state": ["The learned potential PET-OMat, first guess at the structure, which DFT may not use (68 atoms): 22 s on 4 vCPUs (Intel Xeon).", "r²SCAN+U+rVV10 single point, 23 runs (spin-polarised): from 12 s (68 atoms, 18 k-points) to 67 s (136 atoms, 12 k-points, light settings) on 16 vCPUs, summing to 11 min.", "r²SCAN+U+rVV10 relaxation, 5 runs (68 atoms, spin-polarised): from 21 s (24 k-points, 2 steps) to 3.5 min (80 k-points, 3 steps) on 16 vCPUs, summing to 6.8 min.", "r²SCAN+U+rVV10 single point with band energies, 2 runs (68 atoms, 80 k-points, spin-polarised): 3.0 min (bands at 37 k-points) and 5.0 min (bands at 77 k-points) on 16 vCPUs (Intel Xeon).", "Together these used 7.0 vCPU-hours."]}}